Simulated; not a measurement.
{"formula": "Au5ZnGa", "space_group": "Cmcm", "property": "plasma frequency and Fermi velocity", "method": {"name": "r²SCAN", "program": "The DFT code and BoltzTraP2 26.3.1", "known_error": "In our tests on 28 metals, its plasma frequencies missed the measured ones by 13% in the median and were mostly too high, most of all in the magnets Fe and FeSn, at 1.7 and 2.6 times the measured."}, "notes": ["BoltzTraP2 interpolated the bands from 435 irreducible k-points. The sums over the Fermi surface are at 300 K, without spin–orbit coupling. The plasma frequency is Drude's, unscreened. All electrons are taken to have one mean free path λ, which isn't calculated. Correlations that make electrons heavier are left out."], "values": {"plasma_frequency_eV": 6.47, "rms_fermi_velocity_1e5_m_per_s": 10.2, "resistivity_times_mean_free_path_1e-16_ohm_m2": 12.6, "lowest_plasma_frequency_eV": 6.14, "highest_plasma_frequency_eV": 7.05, "resistivity_times_mean_free_path_along_best_axis_1e-16_ohm_m2": 10.7, "resistivity_times_mean_free_path_along_worst_axis_1e-16_ohm_m2": 13.9}, "structure": {"cell": {"a": 7.464, "b": 5.947, "c": 10.927}, "sites": [["Au", "4c", 0, 0.0334, 0.25], ["Au", "16h", 0.1946, 0.3613, 0.1082], ["Zn", "4a", 0, 0, 0], ["Ga", "4c", 0, 0.6175, 0.25]], "relaxed_in": "r²SCAN", "starting_structure": "a calculated one from the Alexandria database"}, "ground_state": {"method": "r²SCAN", "program": "dft", "energy_above_hull_meV_per_atom": 23, "magnetic_order": "none"}, "notes_on_the_results": {"notes": ["The plasma frequency is 7.05 eV along a, 6.17 along b and 6.14 along c, with a root mean square of 6.47. On their own k-mesh, these sums have 0.27 states per eV and atom at the Fermi level.", "The resistivity times λ is 10.7 × 10⁻¹⁶ Ω m² along a, 13.6 along b and 13.9 along c, with a harmonic mean of 12.6."]}, "run_times": {"this_property": ["r²SCAN single point with band energies, 5 runs (14 atoms, 192 k-points): from 18 s (bands at 80 k-points) to 49 s (bands at 320 k-points) on 16 vCPUs (AMD EPYC), summing to 2.9 min.", "BoltzTraP2, band interpolation and Boltzmann transport, 3 runs (14 atoms, 8 bands): from 9 s (435 irreducible k-points) to 15 s (160 irreducible k-points) on 4 vCPUs (AMD EPYC), summing to 38 s.", "Together these used 49 vCPU-minutes."]}}